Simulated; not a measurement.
{"step": "Al(CH3CH(CH2)CH3)Cl2* → AlCl2* + CH3CH(CH2)CH3*", "abbreviations": {"CH3CH(CH2)CH3": "isobutyl, C4H9"}, "face": "Al₃Ti(110)", "about": "Part of a network of reactions for the thermal atomic layer deposition of Al3Ti on itself. The slab was cut from the crystal at rev-vdW-DF2's lattice (a = 3.833, c = 8.610 Å), and is 8.1 Å thick, with its lowest 57% of atoms held and Al outermost. In rev-vdW-DF2 it had the lowest surface energy of 23 endings of 9 low-index faces that aren't polar, each in its smallest cell, at chemical potentials midway between those of the film's equilibria with its two neighbouring solids. In rev-vdW-DF2's tests of this slab with Cl, CO and an adatom, a finer k-mesh than the energies' moved an energy of adsorption by up to 0.03 eV (1.9%), a wider cell (where the site was the same) by 0.007 eV (0.5%), and more held layers by 0.07 eV (4.5%), where the percentages are of those energies' mean size.", "method": "Plane-wave PAW DFT in our DFT code. rev-vdW-DF2 made the structures and vibrations, from starts that learned potentials proposed, and r²SCAN+rVV10, optB88-vdW and RPBE are single points on those structures. optB88-vdW is close kin to rev-vdW-DF2, so their agreement shows little, and RPBE has no dispersion, so it binds large fragments too weakly. A star marks what is adsorbed. Each fragment is alone in its cell on a clean face, where a film that grows is crowded and rough. Energies are electronic, with no zero-point energy unless they say so. The slab is Al66Ti18, with its lowest 48 atoms held, in a cell of 1.40 nm² by 27.5 Å, with a dipole correction. Its k-mesh is 2×2 shifted for structures and 3×3 shifted for energies, which are extrapolated from a Gaussian smearing of 0.2 eV. Each energy had a search for lower electronic states. rev-vdW-DF2's also tested for a magnet, and the other methods have spin only where it found one. Wavenumbers are with the slab held still, so by the reduced mass the stretch of a bond to one of its atoms is too low, by up to about half where that atom is much the lighter. Reactants and products are each at their lowest found, and apart, from runs that aren't among those timed here. Free molecules and solids were relaxed in rev-vdW-DF2 too, in cells and meshes of their own, and each method has one cutoff for them and the slab. Atoms count as bonded within 1.22 times the sum of their covalent radii plus 0.1 Å, and hollows of different stacking aren't told apart.", "search": "The learned potential PET-MAD began 18 scans and 40 guesses with the bonds half made, and refined the lowest, which it also tried at 24 other places. Another learned potential climbed from 32 copies of the lowest tops. DFT tried 3 of the lowest paths, and a lower one may exist. Moves between sites and conformers are taken to be faster than the step. One calculator jumped between all these structures, which is the likely cause of any warning on its trajectory's energy.", "known_errors": ["Against 15 barriers of small molecules on Ru, Rh, Ir and NiAl, derived from measurements (three are those of functionals that match molecular beams, one of them RPBE), the mean absolute error was 0.41 eV (46% of the mean size) in rev-vdW-DF2, 0.50 (55%) in r²SCAN+rVV10, 0.35 (39%) in optB88-vdW and 0.16 (18%) in RPBE. On average rev-vdW-DF2 put the 7 from the gas 0.56 eV (77%) too low, the 5 splittings on the surface 0.29 eV (31%) too low and the 3 recombinations 0.28 eV (22%) too high. In rev-vdW-DF2, 29 differences between them of over 0.2 eV (0.87 on average) were 58% off, and 86% had the right sign. So rev-vdW-DF2 missed our pass mark (0.2 eV and 25%, with differences under 50% off and 85% right in sign). RPBE met it. Trends between faces are barely tested. No measured case had a halogen, a precursor or a large ligand, or was on Mo or a silicide.", "In all 26 whole reactions that were checked against tabulated enthalpies (of metal halides, carbonyls and RuO₄), all four methods put the way from the gaseous precursor to the film too far uphill, by a mean 1.6 to 1.9 eV a molecule (47% to 57% of the mean size). Their spread doesn't show this error, and how it's shared among the steps is unknown.", "A random 162 steps were searched again on PET-MAD alone, about three times as hard and from another seed. In rev-vdW-DF2 its top was over 0.1 eV lower (about 14% of a typical barrier) in 24, and that much higher in 11. Only 10 of the lower ones were converged saddles that lead to the products, and those were at most 0.5 eV lower.", "As a test of the program alone, VASP made r²SCAN+rVV10 single points on the same structures for 1099 steps of smaller fragments without spin. Its barriers differed from our DFT code's by a mean 0.004 eV (0.6% of their mean size), and by at most 0.03."], "outcome": "The top is a saddle that was converged on DFT's forces, with a negative curvature along its mode. DFT relaxations from its two sides gave the structures before and after it. Those could stop at 0.05 eV/Å, so either may be a shelf and no true minimum.", "top_above_the_reactants_eV": {"rev-vdW-DF2": 0.45, "r²SCAN+rVV10": 0.44, "optB88-vdW": 0.49, "RPBE": 0.52, "range": "0.08 eV, 17% of their mean size (0.05 eV without RPBE)"}, "top_above_the_free_molecule_eV": {"rev-vdW-DF2": -1.46, "r²SCAN+rVV10": -1.55, "optB88-vdW": -1.44, "RPBE": -0.24, "range": "1.31 eV, 112% of their mean size (0.11 eV without RPBE)", "signs": "agree"}, "reaction_energy_eV": {"rev-vdW-DF2": 0.36, "r²SCAN+rVV10": 0.41, "optB88-vdW": 0.37, "RPBE": 0.17, "range": "0.24 eV, 73% of their mean size (0.05 eV without RPBE)", "signs": "agree"}, "rates": {"about": "By transition-state theory, at kT/h over the highest in free energy of the top and the two sides, with no tunnelling, diffusion or count of equivalent paths. Where two fragments meet, a constant is per site, and is to be multiplied by both coverages. The adsorbate's atoms vibrate harmonically on a rigid slab, with imaginary modes and those under 50 cm⁻¹ raised to that, which understates the entropy of what is loosely bound.", "°C": [200, 300, 400], "forward": {"rev-vdW-DF2_zero_point_change_to_the_top_eV": -0.02, "rev-vdW-DF2_prefactor_over_the_top_at_300_°C_per_s": "1.4e+12", "log10_rate_constant_per_s": {"rev-vdW-DF2": [7.5, 8.3, 8.9], "r²SCAN+rVV10": [7.7, 8.5, 9.0], "optB88-vdW": [7.1, 8.0, 8.6], "RPBE": [6.9, 7.8, 8.5], "range": [0.8, 0.7, 0.5], "range_without_RPBE": [0.6, 0.5, 0.4]}}, "backward": {"rev-vdW-DF2_zero_point_change_to_the_top_eV": -0.01, "rev-vdW-DF2_prefactor_over_the_top_at_300_°C_per_s": "2.9e+11", "log10_rate_constant_per_s": {"rev-vdW-DF2": [10.5, 10.7, 10.8], "r²SCAN+rVV10": [11.2, 11.2, 11.3], "optB88-vdW": [10.3, 10.5, 10.6], "RPBE": [7.9, 8.5, 8.9], "range": [3.3, 2.7, 2.4], "range_without_RPBE": [0.9, 0.7, 0.7]}}, "from_the_gas": {"about": "Of an ideal gas that is trapped at every collision, and then either leaves or takes this step, on 15 sites a nm².", "collisions_per_site_and_s_at_10_Pa": [6500.0, 5900.0, 5400.0], "log10_chance_per_collision": {"rev-vdW-DF2": [0.0, 0.0, 0.0], "r²SCAN+rVV10": [0.0, 0.0, 0.0], "optB88-vdW": [0.0, 0.0, 0.0], "RPBE": [-3.6, -3.9, -4.1], "range": [3.6, 3.9, 4.1], "range_without_RPBE": [0.0, 0.0, 0.0]}}}, "in_rev-vdW-DF2": {"apart": {"Al(CH3CH(CH2)CH3)Cl2*": "Al to 4 Al and 1 Ti; Cl to 1 Al (×2)", "AlCl2*": "Al to 4 Al and 1 Ti; Cl to 1 Al", "CH3CH(CH2)CH3*": "C to 1 Al"}, "along_the_path": {"before": {"eV_against_the_top_on_the_structures_mesh": -0.44, "parting_Al1–C2_Å": 2.0, "bonded": "Al to 4 Al and 1 Ti; Cl to 1 Al (×2)"}, "top": {"eV_against_the_top_on_the_structures_mesh": 0.0, "parting_Al1–C2_Å": 2.15, "bonded": "Al to 3 Al and 1 Ti; C to 1 Al; Cl to 1 Al (×2)"}, "after": {"eV_against_the_top_on_the_structures_mesh": -0.16, "parting_Al1–C2_Å": 3.27, "bonded": "Al to 4 Al and 1 Ti; C to 1 Al; Cl to 1 Al"}}, "at_the_top": {"bonds_to_the_slab_Å": {"Al1–Al(s)": [2.6, 2.91, 2.92], "Al1–Ti(s)": [2.75], "C2–Al(s)": [2.46], "Cl15–Al(s)": [2.53], "Cl16–Al(s)": [2.58]}, "own_bonds_Å": {"Al1–C2": 2.15, "C2–C5": 1.54, "C5–C7": 1.52, "C5–C11": 1.53, "Al1–Cl15": 2.32, "Al1–Cl16": 2.28}, "bader_charge_e": -1.21, "bader_charges_e": {"Al1": 1.31, "C2": -0.77, "C5": 0.08, "C7": 0.02, "C11": 0.02, "Cl15": -0.86, "Cl16": -0.86}, "work_function_eV": {"clean": 4.3, "with_it": 4.3}, "d_band_centre_of_the_bonded_atoms_when_clean_eV": 1.23, "largest_move_of_a_slab_atom_Å": 0.1, "wavenumbers_cm-1": "12 49 52 63 87 108 112 125 128 161 182 216 243 259 282 319 363 382 400 524 535 804 886 933 949 980 1059 1147 1170 1178 1260 1265 1347 1351 1370 1423 1432 1444 1449 2671 2856 2876 2926 2930 2993 2994 3000 3003", "structure_Å": "Al1 0.00 0.00 1.43; C2 -1.19 1.46 2.46; H3 -0.61 1.09 3.34; H4 -0.82 2.51 2.41; C5 -2.66 1.48 2.90; H6 -3.28 1.88 2.05; C7 -3.23 0.11 3.24; H8 -3.17 -0.58 2.38; H9 -2.68 -0.35 4.08; H10 -4.29 0.19 3.53; C11 -2.88 2.48 4.04; H12 -2.54 3.49 3.76; H13 -2.31 2.17 4.93; H14 -3.94 2.53 4.32; Cl15 1.90 0.90 2.41; Cl16 -0.51 -1.91 2.57; Ti(s) 0.37 -0.24 -1.29; Al(s) 1.78 1.86 0.08; Al(s) -0.98 -2.40 0.08; Al(s) -1.04 1.95 0.06"}}, "notes": ["No barrier was sought between the gas and its adsorbed state."], "doubts": ["Some of these results are doubtful; see the notes after them."], "notes_on_the_results": {"doubts": ["On a rigid slab the saddle has no imaginary mode, so its lowest one is left out of the rates."]}, "run_times": ["a search for a fragment's poses with the learned potential PET-MAD (100 atoms): 986 s on 16 vCPUs (Intel Xeon).", "a search for a step's saddles with the learned potential PET-MAD (100 atoms): 982 s on 16 vCPUs (Intel Xeon).", "rev-vdW-DF2 search for a saddle and its ends in our DFT code, with the learned potential PET-MAD choosing the steps, 2 runs (100 atoms): 118 to 1,849 s each on 16 vCPUs (AMD EPYC, Intel Xeon).", "rev-vdW-DF2 relaxation of a slab in our DFT code (84 atoms): 22 s on 16 vCPUs (AMD EPYC).", "rev-vdW-DF2 single point on a slab in our DFT code, with a search for lower electronic states, 3 runs (84 to 100 atoms): 15 to 969 s each on 16 vCPUs (AMD EPYC, Intel Xeon).", "r²SCAN+rVV10 single point on a slab in our DFT code, with a search for lower electronic states, 2 runs (84 to 100 atoms): 85 to 124 s each on 16 vCPUs (AMD EPYC).", "optB88-vdW single point on a slab in our DFT code, with a search for lower electronic states, 2 runs (84 to 100 atoms): 29 to 44 s each on 16 vCPUs (AMD EPYC).", "RPBE single point on a slab in our DFT code, with a search for lower electronic states, 2 runs (84 to 100 atoms): 21 to 95 s each on 16 vCPUs (AMD EPYC, Intel Xeon).", "searches for saddles and their ends with a learned potential, and not DFT (100 atoms): 35 s on one shared H100.", "rev-vdW-DF2 force constants of an adsorbate by finite differences in our DFT code, 3 runs (100 atoms): 440 to 1,033 s each on 16 vCPUs (AMD EPYC, Intel Xeon)."]}